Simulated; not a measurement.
{"conductor": "NiAl (CsCl type)", "boundary": "Σ5 (210)[001] symmetric tilt boundary", "disorientation_deg": 36.9, "guest": "Si in place of Al", "series": ["The resistance that guests add to the Σ5 (210)[001] symmetric tilt boundary of NiAl (CsCl type)", "The resistance that Si adds to conductors' grain boundaries"], "method": "Landauer transmission at zero bias between two semi-infinite perfect crystals, from plane-wave PAW DFT in our DFT code, in r²SCAN, PBEsol and LAK (the meta-GGA of Lebeda, Aschebrock and Kümmel), all on one structure. The junction's potential comes from a slab of 78 atoms, with about 15 Å or more of each crystal, k-points that span 38 Å or more, a Gaussian smearing of 0.1 eV and no search for lower electronic states. Each crystal's potential comes from a bulk run of its own. The plane waves fade out smoothly around 480 eV in r²SCAN, 360 eV in PBEsol and 570 eV in LAK. The conductance per area, G, is averaged over the electrons' energies at 300 K, with the atoms at rest, and is summed over 1,111 inequivalent k-points in r²SCAN, which the program refined. With G₁ and G₂ the perfect crystals' ballistic conductances, the specific resistance is 1/G − (1/G₁ + 1/G₂)/2, a formula that takes the arriving electrons' directions to be randomised. 1 fΩ m² is 10⁻¹⁵ Ω m². Those sizes and methods are of the cell with 5.45 guests per nm². The clean boundary has the same cutoffs, in its own repeat.", "structure_found_by": "The clean boundary is flat, ordered and at 0 K. 932 trials on interatomic potentials, ranked by the learned potential PET-MAD, proposed its forms, at the crystal's own composition. r²SCAN relaxed the best in a periodic bicrystal, whose boundaries are about 14 Å apart, and this is the lowest that ended soundly, or the simplest that ties with it. It was then set between two perfect crystals at r²SCAN's lattice, which were held at the offset of that bicrystal's grains, and r²SCAN relaxed the 21 Å between them again, in a slab with about 7 Å or more of each. At 1.36 guests per nm², a learned potential proposed the guest's sites, r²SCAN relaxed 6 of them, and the lowest sound one was taken. Each denser cell starts from that site in a smaller repeat, with no new search, so it needn't be the lowest form at its coverage, and whether it would form wasn't calculated. Every cell was relaxed as a bicrystal with guests at one of its two boundaries, whose grains could part and slide, and then between perfect crystals as the clean one was. The guests are an ordered array, and not a random one. The dilute guest had no moment over 0.1 μB, so no cell has spin.", "tests": "On 15 ordered grain boundaries in 11 conductors, 25 Å of each crystal in the slab changed the resistance by at most 0.5%. Relaxing a region about 10 Å thicker around each of those boundaries changed its resistance by at most 2%. As a second code, SIESTA with TBtrans repeated 200 of our smaller ordered boundaries in PBEsol, on the same structures and by the same formula. Of those, 95 had a guest, and 183 were drawn at random. It gave no result on 2 more. Our DFT code's whole resistance differed from SIESTA's by a median 1.3%, and by at most 20%. In seven null tests, in which the guest was the host's own atom in a shaken supercell, the resistance came within 1.5% of the clean boundary's, and our margin for a real change is twice that. Without the refined run, what the guests add in the main method moved by a median 0.2% of the clean boundary's resistance, and by at most 3%, in 51 cells of 19 cases. A null test at copper's coherent twin was then 3.6% off, so without that run the margin is 7% at a boundary that reflects under a tenth.", "lab_check": "We found no usable measurement of what a known amount of an impurity adds to a boundary's resistance. On elemental metals' clean boundaries this method missed its lab check, as in earlier studies, since real polycrystals resisted up to several times as much.", "the_dilute_site": {"about": "In r²SCAN, PBEsol and RPBE, on r²SCAN's structures, scaled to each method's lattice, at a fixed length and at 0 K. A negative energy favours the boundary over the guest's lowest such site in the bulk. In 20 tests, twice the area moved such an energy by about 0.04 eV on average (3 to 6% of the mean size), and by 0.2 eV at most. The lab check above isn't of these energies.", "sort": "in place of Al", "distance_from_the_boundary's_plane_A": 2.16, "segregation_energy_eV": {"r²SCAN": -0.28, "PBEsol": -0.24, "RPBE": -0.24}}, "by_coverage": [{"guests_per_nm2": 1.36, "guests'_spacing_along_their_rows_and_between_those_A": [8.6, 8.6], "doubts": ["Some of these results are doubtful; see the notes after them."], "results": {"r²SCAN": {"specific_resistance_fOhm_m2": 0.85, "conductance_per_fOhm_m2": 0.5455, "perfect_crystal's_ballistic_conductance_per_fOhm_m2": 1.02, "percent_of_channels_reflected": 46.4, "program's_estimate_of_the_k_sum's_error_in_the_conductance_percent": 0.6}, "PBEsol": {"specific_resistance_fOhm_m2": 0.813, "conductance_per_fOhm_m2": 0.5584, "perfect_crystal's_ballistic_conductance_per_fOhm_m2": 1.02, "percent_of_channels_reflected": 45.4, "program's_estimate_of_the_k_sum's_error_in_the_conductance_percent": 0.7}, "LAK": {"specific_resistance_fOhm_m2": 0.887, "conductance_per_fOhm_m2": 0.5341, "perfect_crystal's_ballistic_conductance_per_fOhm_m2": 1.01, "percent_of_channels_reflected": 47.4, "program's_estimate_of_the_k_sum's_error_in_the_conductance_percent": 0.7}}, "clean_boundary's_specific_resistance_fOhm_m2": {"r²SCAN": 0.817, "PBEsol": 0.783, "LAK": 0.851}, "added_resistance_fOhm_m2": {"r²SCAN": 0.033, "PBEsol": 0.03, "LAK": 0.035}, "added_as_percent_of_the_clean": {"r²SCAN": 4, "PBEsol": 4, "LAK": 4}, "agreement": "All 3 methods with a value have it raise the resistance, by 4%.", "in_r²SCAN": {"guest's_neighbours_within_1.25_times_its_shortest_bonds_A": {"Ni": [2.31, 2.32, 2.39, 2.39, 2.39, 2.39, 2.43, 2.43], "Al": [2.84, 2.89, 2.89]}, "widening_over_the_clean_boundary_A": -0.01, "grains'_slide_from_the_start_A": 0.01, "largest_change_in_a_distance_under_3.5_A_from_the_start_A": 0.01, "guest's_Bader_charge_e": 0.28}, "notes_on_the_results": {"doubts": ["In r²SCAN and PBEsol and LAK this cell or the clean one lacks the second, refined self-consistent run, so their difference is less sure."]}}, {"guests_per_nm2": 2.73, "guests'_spacing_along_their_rows_and_between_those_A": [5.7, 6.4], "doubts": ["Some of these results are doubtful; see the notes after them."], "results": {"r²SCAN": {"specific_resistance_fOhm_m2": 0.877, "conductance_per_fOhm_m2": 0.5378, "perfect_crystal's_ballistic_conductance_per_fOhm_m2": 1.02, "percent_of_channels_reflected": 47.2, "program's_estimate_of_the_k_sum's_error_in_the_conductance_percent": 0.7}, "PBEsol": {"specific_resistance_fOhm_m2": 0.838, "conductance_per_fOhm_m2": 0.551, "perfect_crystal's_ballistic_conductance_per_fOhm_m2": 1.02, "percent_of_channels_reflected": 46.2, "program's_estimate_of_the_k_sum's_error_in_the_conductance_percent": 0.7}, "LAK": {"specific_resistance_fOhm_m2": 0.912, "conductance_per_fOhm_m2": 0.5271, "perfect_crystal's_ballistic_conductance_per_fOhm_m2": 1.01, "percent_of_channels_reflected": 48.1, "program's_estimate_of_the_k_sum's_error_in_the_conductance_percent": 0.7}}, "clean_boundary's_specific_resistance_fOhm_m2": {"r²SCAN": 0.817, "PBEsol": 0.783, "LAK": 0.851}, "added_resistance_fOhm_m2": {"r²SCAN": 0.06, "PBEsol": 0.055, "LAK": 0.061}, "added_as_percent_of_the_clean": {"r²SCAN": 7, "PBEsol": 7, "LAK": 7}, "agreement": "All 3 methods with a value have it raise the resistance, by 7%.", "in_r²SCAN": {"guest's_neighbours_within_1.25_times_its_shortest_bonds_A": {"Ni": [2.31, 2.31, 2.38, 2.38, 2.39, 2.39, 2.42, 2.42], "Al": [2.82, 2.86, 2.87]}, "widening_over_the_clean_boundary_A": -0.04, "grains'_slide_from_the_start_A": 0.01, "largest_change_in_a_distance_under_3.5_A_from_the_start_A": 0.4, "guest's_Bader_charge_e": 0.28}, "notes_on_the_results": {"doubts": ["In r²SCAN and PBEsol and LAK this cell or the clean one lacks the second, refined self-consistent run, so their difference is less sure."]}}, {"guests_per_nm2": 5.45, "guests'_spacing_along_their_rows_and_between_those_A": [2.9, 6.4], "doubts": ["Some of these results are doubtful; see the notes after them."], "results": {"r²SCAN": {"specific_resistance_fOhm_m2": 0.949, "conductance_per_fOhm_m2": 0.5174, "perfect_crystal's_ballistic_conductance_per_fOhm_m2": 1.02, "percent_of_channels_reflected": 49.1, "program's_estimate_of_the_k_sum's_error_in_the_conductance_percent": 0.7}, "PBEsol": {"specific_resistance_fOhm_m2": 0.912, "conductance_per_fOhm_m2": 0.529, "perfect_crystal's_ballistic_conductance_per_fOhm_m2": 1.02, "percent_of_channels_reflected": 48.2, "program's_estimate_of_the_k_sum's_error_in_the_conductance_percent": 0.7}, "LAK": {"specific_resistance_fOhm_m2": 0.979, "conductance_per_fOhm_m2": 0.5089, "perfect_crystal's_ballistic_conductance_per_fOhm_m2": 1.01, "percent_of_channels_reflected": 49.8, "program's_estimate_of_the_k_sum's_error_in_the_conductance_percent": 0.7}}, "clean_boundary's_specific_resistance_fOhm_m2": {"r²SCAN": 0.817, "PBEsol": 0.783, "LAK": 0.851}, "added_resistance_fOhm_m2": {"r²SCAN": 0.132, "PBEsol": 0.129, "LAK": 0.128}, "added_as_percent_of_the_clean": {"r²SCAN": 16, "PBEsol": 16, "LAK": 15}, "agreement": "All 3 methods with a value have it raise the resistance, by 15% to 16%.", "in_r²SCAN": {"guest's_neighbours_within_1.25_times_its_shortest_bonds_A": {"Ni": [2.31, 2.31, 2.38, 2.38, 2.39, 2.39, 2.41, 2.41], "Al": [2.83], "Si": [2.86, 2.86]}, "widening_over_the_clean_boundary_A": -0.06, "grains'_slide_from_the_start_A": 0.04, "largest_change_in_a_distance_under_3.5_A_from_the_start_A": 0.07, "guest's_Bader_charge_e": 0.39}, "notes_on_the_results": {"doubts": ["In r²SCAN and PBEsol and LAK this cell or the clean one lacks the second, refined self-consistent run, so their difference is less sure."]}}], "the_boundary": {"about": "In r²SCAN, for the clean boundary in the periodic bicrystal. A bond joins unlike atoms within 3.1 Å. An atom is disturbed if its neighbours lie, as a root mean square, over a tenth of the shortest bond from their places in either grain.", "lattice_constants_A": [2.864, 2.864, 2.864], "energy_J_m2": 1.189, "excess_volume_A3_per_A2": 0.34, "repeat's_area_A2": 18.3, "the_boundary's_plane_is": "no mirror or glide plane", "disturbed_atoms_per_nm2": 43.6, "net_bonds_missing_per_nm2": 27.3, "shortest_distances_A": {"bicrystal": {"Al–Al": 2.8, "Al–Ni": 2.37, "Ni–Ni": 2.48}, "bulk": {"Al–Al": 2.86, "Al–Ni": 2.48, "Ni–Ni": 2.86}}}, "structure_at_5.45_guests_per_nm2": {"guest's_place_among_the_atoms_between_counted_from_0": 12, "repeat_in_the_plane_A": [[2.8638, 0.0, 0.0], [0.0, 6.4036, 0.0]], "lower_crystal": {"fills_the_heights_below_A": 4.275, "vectors_A": [[2.8638, 0.0, 0.0], [0.0, 6.4036, 0.0], [0.0, -2.5614, 1.2807]], "atoms_A": [["Ni", -0.719, 4.898, 5.236], ["Al", 0.713, 4.257, 7.157]]}, "atoms_between_A": [["Al", 0.713, 2.973, 4.598], ["Ni", 2.145, 4.891, 5.224], ["Al", 0.713, 0.411, 5.881], ["Ni", 2.145, 2.33, 6.514], ["Al", 0.714, 4.262, 7.154], ["Ni", 2.146, 6.196, 7.808], ["Al", 0.714, 1.704, 8.45], ["Ni", 2.146, 3.637, 9.081], ["Al", 0.714, 5.543, 9.709], ["Ni", 2.146, 1.033, 10.443], ["Al", 0.714, 3.012, 10.969], ["Ni", 2.146, 4.944, 11.672], ["Si", 0.714, 0.396, 12.243], ["Ni", 2.146, 2.223, 12.778], ["Al", 0.715, 4.142, 13.648], ["Ni", 2.147, 6.146, 13.933], ["Al", 2.148, 2.029, 15.157], ["Ni", 0.716, 0.224, 15.947], ["Al", 2.148, 4.697, 16.253], ["Ni", 0.716, 2.806, 17.018], ["Al", 2.148, 0.87, 17.744], ["Ni", 0.716, 5.301, 18.285], ["Al", 2.148, 3.427, 18.95], ["Ni", 0.717, 1.528, 19.625], ["Al", 2.148, 5.994, 20.23], ["Ni", 0.717, 4.091, 20.856], ["Al", 2.149, 2.166, 21.537], ["Ni", 0.717, 0.232, 22.155], ["Al", 2.149, 4.716, 22.8], ["Ni", 0.717, 2.796, 23.458], ["Al", 2.149, 0.873, 24.081], ["Ni", 0.717, 5.358, 24.732]], "upper_crystal": {"fills_the_heights_above_A": 25.048, "vectors_A": [[-2.8638, 0.0, 0.0], [0.0, -6.4036, 0.0], [0.0, 2.5614, 1.2807]], "atoms_A": [["Ni", 3.581, 1.517, 19.605], ["Al", 2.149, 2.157, 21.526]]}}, "run_times": ["r²SCAN relaxation between two leads, in our DFT code (54 atoms): 8 s on one H200.", "r²SCAN relaxation of a bicrystal and its third vector, in our DFT code, 4 runs (88 to 176 atoms): 36 to 184 s each on 32 vCPUs (AMD EPYC, Intel Xeon).", "r²SCAN relaxation between two leads, in our DFT code, 2 runs (108 to 216 atoms): 101 to 353 s each on 32 vCPUs (AMD EPYC, AMD EPYC 9755).", "r²SCAN transmission in our DFT code (312 atoms): 345 s on one H100.", "PBEsol transmission in our DFT code (312 atoms): 250 s on one H100.", "LAK transmission in our DFT code, 2 runs (78 to 312 atoms): 55 to 1,092 s each on one H100.", "r²SCAN transmission in our DFT code, 3 runs (78 to 156 atoms): 603 to 2,369 s each on 32 vCPUs (AMD EPYC 9755, Intel Xeon).", "PBEsol transmission in our DFT code, 3 runs (78 to 156 atoms): 381 to 2,445 s each on 32 vCPUs (AMD EPYC, Intel Xeon).", "LAK transmission in our DFT code, 2 runs (78 to 156 atoms): 813 to 4,358 s each on 32 vCPUs (AMD EPYC).", "r²SCAN relaxation of a bicrystal and its third vector, in our DFT code, 2 runs (44 atoms): 28 to 52 s each on 16 vCPUs (AMD EPYC 9755, Intel Xeon 6975P-C).", "r²SCAN relaxation between two leads, in our DFT code (54 atoms): 10 s on one H100."]}